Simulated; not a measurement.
{"subject": "A step of wet etching: the Ge–Si bond of Ge(SiH₃)F₂–SiH₃, attacked in water by HO₂⁻, as an oxidant, with 3 further water molecules", "context": "The cluster is a free molecule that stands for one site of SiGe, with no lattice to hold it. The etchant is met in the SC-1 clean. Clusters and etchants are crossed systematically, so this needn't be a workable etch, and one step's rate isn't a film's etch rate.", "cluster_smiles": "[F][Ge:1]([F])([SiH3])[SiH3:2]", "etchant_smiles": "[O-:3][OH:4]", "numbered_atoms": "1 is the centre, 2 leaves it, and 3 or an atom like it attacks, and parts from 4. Protons on N, O, S and halogens are free to move, so the names are of the starting forms.", "total_charge": -1, "method": {"search": "A learned potential (OrbMol-v2), with a correction for the solvent that we fitted to DFT, searched at random for the complexes, intermediates and saddles, with protons passing directly or by way of the other molecules. It kept only paths on which the named etchant breaks the named bond, though a water may bind the centre too, and which leave the cluster's other bonds whole. So an attack by another of the molecules, on another bond or on a capping group may be faster. Most of that search ran on a quicker network that we taught to copy the potential, which then refined the lowest. A further search sought only a 1,2-shift, in which the oxidant's O binds one end of the bond, and the other end moves on to it as the oxidant splits. All structures are closed shells, so no path by way of radicals, or of the solid's own electrons and holes, was searched.", "structures_and_vibrations": "B3LYP-D4 in PySCF, in a C-PCM continuum of water with SMD's radii (but at least 2 Å for metals), then converged the lowest candidates, followed each saddle downhill to both its ends by relaxations in short steps, and gave the vibrations, by differences of its forces. Its basis is def2-SVP on H to F, and def2-TZVP on heavier atoms without the main groups' f functions, with diffuse functions on N, chalcogens and halogens. Every structure, vibration and energy here is from DFT or beyond. ", "energies": "Final energies are single points by PySCF, in the def2-TZVPD basis with density fitting, in SMD's continuum of water at 25 °C, with SMD18's radii for Br and I and at least 2 Å for each metal. Elements past Kr have def2's scalar-relativistic core potentials, and there is no other relativity, no spin–orbit coupling and no counterpoise correction. The second continuum is C-PCM, with 1.2 times the van der Waals radii (1.32 Å for H, and at least 2.4 Å for metals) and no surface tensions. The values in a vacuum are on the same structures. There most ions with two or more negative charges don't bind their last electrons, which only the basis holds in. CCSD(T) is a composite estimate of its basis limit in a vacuum, with ωB97M-V's solvation energy added: Hartree–Fock in quadruple zeta, MP2's correlation extrapolated from triple and quadruple zeta (both by PySCF), and Psi4's DLPNO-CCSD(T) less its local MP2 in triple zeta, with its normal cut-offs, but for a tight one on pairs and looser ones on triples. The bases are jun-cc-pV(n+d)Z for H, B to F and Al to Cl, cc-pwCVnZ for the d block, and aug-cc-pwCVnZ less its highest diffuse shell for the heavier p block, with core potentials from Cu on. The d block's outer cores and the heavier p block's d shells are correlated, and other cores are frozen. On 14 small reactions of ours, the local approximation was 0.014 eV (0.6% of their mean size) from canonical CCSD(T) on average, and at most 0.04 eV (3%), and bound every complex a little too weakly.", "charges_and_bond_orders": "Charges, Wiberg's bond orders (both in intrinsic atomic orbitals) and frontier levels are ωB97M-V's in SMD. Atoms are numbered by their lines in that point's own structure, and angles are in degrees.", "free_energies": "A free energy adds to each method's energy the zero-point and thermal terms of a rigid rotor and harmonic oscillator, with Grimme's free-rotor entropy for soft modes, at 1 mol/L. Each state is the lowest arrangement that was found for it, with no symmetry number or entropy of conformers, so values are for one bond. Changes of conformer and of hydrogen bonds, the moves of protons away from an intermediate's centre or within the reactants' and products' complexes, and a metal's uptake of water are all taken to be fast.", "barriers_and_rates": "The barrier is the largest rise in free energy along the path, from the separate reactants, their complex, or any intermediate that is reached before that rise's top. B3LYP-D4, with estimated thermal terms, judges which minima off the path are so reached. But where such a minimum seemed deep enough to raise the barrier, and its way in lay within about 30 kJ/mol of that top, ωB97M-V at 25 °C settles it for all methods. Every method's barrier is along the path that is lowest by ωB97M-V, which needn't be its own lowest. Rates are Eyring's, with no tunnelling or recrossing. The continuum is that of pure water at 25 °C at every temperature, which is a rough stand-in for a hot or concentrated bath, and its own entropy is counted in the energy. Bringing molecules together costs a gas's entropy here, so a barrier from the separate reactants probably grows too fast with temperature, by roughly 15 kJ/mol in 100 K, and these rates give no reliable activation energy."}, "known_errors": "These calculations missed their check against measurements, in every method. On 31 measured rates of molecules in water, ωB97M-V's barriers are 13 kJ/mol (17%) off on average, which is over a hundredfold in rate. It orders 49 of 53 clearly different pairs of molecules' rates rightly, but its differences are about as far off as the measured ones are large. Against 19 etch rates of Si, Ge and their compounds, each taken as one site's barrier, it's 27 kJ/mol (30%) off, and orders only 16 of 21 clear pairs rightly, so it doesn't predict selectivities. Its 22 activation energies are 30 kJ/mol (51%) too low on average. No molecule tested an oxidation, fluoride's attack on Si, or any bond of Si or Ge but Si–O, and nothing tested HfO₂, ZrO₂, a low-k film or any III–V compound but AlN. For bonds of Ge, ωB97M-V rightly makes SiGe slower than Si in TMAH, but with a barrier 40 kJ/mol (46%) too high. That of Ge in H₂O₂ is 57 (83%) too high, which wrongly makes it slower than Si there, though it really etches far faster. In our oxidations by peroxides, ωB97M-V is on average 14 kJ/mol (about 12% of the barrier) above CCSD(T) at 100 highest saddles whose O–O is over 1.7 Å, by up to 49, but on average level with it at 292 shorter ones. So a barrier with a long O–O is probably too high, and its choice between two mechanisms with unlike O–O lengths is unreliable. The products' complex is the lowest oxidised form that was found, which may lie further steps beyond the last saddle. In our own tests, three new searches in place of the one, with an earlier and less thorough way of following them up, moved 102 barriers by 4 kJ/mol (6%) on average, 13 of them by over 10, and by at most 26. Converging and vibrating the structures again in a triple-zeta basis on every atom moved 21 smaller cases' barriers by 1.2 kJ/mol (1.4%) on average, and by at most 4. The forces leave out the grid's response. Adding it, on a finer grid, moved 34 structures' free energies by 0.3 kJ/mol on average (0.4% of a typical barrier), and by at most 3.", "separate_reactants": {"about": "The zero of every level is the cluster alone at 1 mol/L, and the etchant together with its waters at 1 mol/L, each in the continuum. The etchant's waters are arranged as in a further search, for forms with fewer hydrogen bonds, whose softer vibrations lower the free energy. ", "cluster": {"centre": "Ge2", "centre's_charge": 0.97, "centre's_neighbours": [{"atoms": "Ge2–Si5", "group": "SiH₃, which leaves", "length_ang": 2.411, "bond_order": 0.93, "charge": 0.45}, {"atoms": "Ge2–F1", "group": "F", "length_ang": 1.804, "bond_order": 0.61, "charge": -0.59, "hydrogen_bonds_accepted": 0, "angle_from_the_leaving_atom": 105}, {"atoms": "Ge2–F3", "group": "F", "length_ang": 1.803, "bond_order": 0.61, "charge": -0.59, "hydrogen_bonds_accepted": 0, "angle_from_the_leaving_atom": 105}, {"atoms": "Ge2–Si4", "group": "SiH₃", "length_ang": 2.412, "bond_order": 0.93, "charge": 0.45, "angle_from_the_leaving_atom": 132}], "highest_filled_eV": -9.785, "lowest_empty_eV": 0.693}, "etchant_with_its_waters": {"molecules": "HO₂⁻ + 3 H₂O", "highest_filled_eV": -8.871, "imaginary_modes_counted_as_real_per_cm": ["54i"]}}, "mechanism": "oxidation in several steps", "lowest_path_found": [{"point": "the reactants' complex", "molecules": "GeSi₂H₆F₂ + HO₂⁻ + 3 H₂O", "free_energy_at_25_C_kJ_per_mol": {"ωB97M-V": 20.1, "PBE0-D3(BJ)": 28.5, "r²SCAN-D4": 20.7, "LC-ωPBE-D3(BJ)": 26.2, "ωB97M-V in C-PCM": 14.6}, "energy_without_thermal_terms_by_ωB97M-V_kJ_per_mol": -51.7, "centre": "Ge2", "centre's_charge": 0.94, "centre's_neighbours": [{"atoms": "Ge2–Si5", "group": "SiH₃, which leaves", "length_ang": 2.388, "bond_order": 0.94, "charge": 0.45}, {"atoms": "Ge2–F1", "group": "F", "length_ang": 1.838, "bond_order": 0.55, "charge": -0.63, "hydrogen_bonds_accepted": 0, "angle_from_the_leaving_atom": 104}, {"atoms": "Ge2–F3", "group": "F", "length_ang": 1.828, "bond_order": 0.56, "charge": -0.62, "hydrogen_bonds_accepted": 0, "angle_from_the_leaving_atom": 105}, {"atoms": "Ge2–Si4", "group": "SiH₃", "length_ang": 2.388, "bond_order": 0.94, "charge": 0.45, "angle_from_the_leaving_atom": 136}]}, {"point": "held point 1", "what": "No lower saddle was found for this part, in which Ge2–O7 forms. In its place this is the structure relaxed with Ge2–O6 held apart, from which DFT falls to this part's other end when it's let go. But that descent doesn't close the held bond, and stops with those atoms still 3.09 Å apart.", "force_left_on_that_bond_eV_per_ang": 0.03, "free_energy_at_25_C_kJ_per_mol": {"ωB97M-V": 24.8, "PBE0-D3(BJ)": 32.2, "r²SCAN-D4": 25.7, "LC-ωPBE-D3(BJ)": 30.6, "ωB97M-V in C-PCM": 20.1}, "energy_without_thermal_terms_by_ωB97M-V_kJ_per_mol": -40.8, "centre": "Ge2", "centre's_charge": 0.93, "centre's_neighbours": [{"atoms": "Ge2–Si5", "group": "SiH₃, which leaves", "length_ang": 2.406, "bond_order": 0.93, "charge": 0.45}, {"atoms": "Ge2–F1", "group": "F", "length_ang": 1.844, "bond_order": 0.54, "charge": -0.63, "hydrogen_bonds_accepted": 0, "angle_from_the_leaving_atom": 101}, {"atoms": "Ge2–F3", "group": "F", "length_ang": 1.811, "bond_order": 0.59, "charge": -0.6, "hydrogen_bonds_accepted": 0, "angle_from_the_leaving_atom": 107}, {"atoms": "Ge2–Si4", "group": "SiH₃", "length_ang": 2.401, "bond_order": 0.94, "charge": 0.45, "angle_from_the_leaving_atom": 139}, {"atoms": "Ge2–O6", "group": "O(O)", "length_ang": 3.459, "bond_order": 0, "charge": -0.54, "hydrogen_bonds_accepted": 3, "angle_from_the_leaving_atom": 73}]}, {"point": "intermediate 1", "what": "an adduct", "molecules": "GeSi₂H₇O₂F₂⁻ + 3 H₂O", "free_energy_at_25_C_kJ_per_mol": {"ωB97M-V": 17.3, "PBE0-D3(BJ)": 23.7, "r²SCAN-D4": 14.4, "LC-ωPBE-D3(BJ)": 24.0, "ωB97M-V in C-PCM": 9.6}, "energy_without_thermal_terms_by_ωB97M-V_kJ_per_mol": -56.3, "centre": "Ge2", "centre's_charge": 0.94, "centre's_neighbours": [{"atoms": "Ge2–Si5", "group": "SiH₃, which leaves", "length_ang": 2.397, "bond_order": 0.94, "charge": 0.43}, {"atoms": "Ge2–F1", "group": "F", "length_ang": 1.817, "bond_order": 0.57, "charge": -0.61, "hydrogen_bonds_accepted": 0, "angle_from_the_leaving_atom": 113}, {"atoms": "Ge2–F3", "group": "F", "length_ang": 1.884, "bond_order": 0.48, "charge": -0.66, "hydrogen_bonds_accepted": 0, "angle_from_the_leaving_atom": 95}, {"atoms": "Ge2–Si4", "group": "SiH₃", "length_ang": 2.397, "bond_order": 0.93, "charge": 0.44, "angle_from_the_leaving_atom": 131}, {"atoms": "Ge2–O7", "group": "OH(O)", "length_ang": 2.229, "bond_order": 0.26, "charge": -0.42, "hydrogen_bonds_accepted": 0, "angle_from_the_leaving_atom": 87}], "imaginary_modes_counted_as_real_per_cm": ["9i"]}, {"point": "saddle 1", "what": "Between the two ends of its descents, Si5–O6 forms and Ge2–O7 breaks.", "unstable_mode_per_cm": "65i", "that_mode_mostly_changes": ["Si5–O6"], "free_energy_at_25_C_kJ_per_mol": {"ωB97M-V": 21.9, "PBE0-D3(BJ)": 32.6, "r²SCAN-D4": 24.3, "LC-ωPBE-D3(BJ)": 30.7, "ωB97M-V in C-PCM": 18.4}, "energy_without_thermal_terms_by_ωB97M-V_kJ_per_mol": -50.9, "centre": "Ge2", "centre's_charge": 0.92, "centre's_neighbours": [{"atoms": "Ge2–Si5", "group": "SiH₃(O), which leaves", "length_ang": 2.415, "bond_order": 0.91, "charge": 0.49}, {"atoms": "Ge2–F1", "group": "F", "length_ang": 1.815, "bond_order": 0.59, "charge": -0.6, "hydrogen_bonds_accepted": 0, "angle_from_the_leaving_atom": 108}, {"atoms": "Ge2–F3", "group": "F", "length_ang": 1.843, "bond_order": 0.54, "charge": -0.63, "hydrogen_bonds_accepted": 0, "angle_from_the_leaving_atom": 102}, {"atoms": "Ge2–Si4", "group": "SiH₃", "length_ang": 2.408, "bond_order": 0.94, "charge": 0.43, "angle_from_the_leaving_atom": 139}, {"atoms": "Ge2–O7", "group": "OH(O)", "length_ang": 2.583, "bond_order": 0.12, "charge": -0.43, "hydrogen_bonds_accepted": 0, "angle_from_the_leaving_atom": 75}], "other_changing_bonds": [{"atoms": "Si5–O6", "length_ang": 2.423, "bond_order": 0.13}]}, {"point": "intermediate 2", "what": "an intermediate with the bond whole", "molecules": "GeSi₂H₇O₂F₂⁻ + 3 H₂O", "free_energy_at_25_C_kJ_per_mol": {"ωB97M-V": 8.8, "PBE0-D3(BJ)": 14.8, "r²SCAN-D4": -0.4, "LC-ωPBE-D3(BJ)": 36.9, "ωB97M-V in C-PCM": -0.9}, "energy_without_thermal_terms_by_ωB97M-V_kJ_per_mol": -65.4, "centre": "Ge2", "centre's_charge": 0.71, "centre's_neighbours": [{"atoms": "Ge2–Si5", "group": "SiH₃(O), which leaves", "length_ang": 2.77, "bond_order": 0.41, "charge": 0.83}, {"atoms": "Ge2–F1", "group": "F", "length_ang": 1.858, "bond_order": 0.56, "charge": -0.63, "hydrogen_bonds_accepted": 0, "angle_from_the_leaving_atom": 108}, {"atoms": "Ge2–F3", "group": "F", "length_ang": 1.881, "bond_order": 0.53, "charge": -0.61, "hydrogen_bonds_accepted": 1, "angle_from_the_leaving_atom": 102}, {"atoms": "Ge2–Si4", "group": "SiH₃", "length_ang": 2.464, "bond_order": 0.93, "charge": 0.36, "angle_from_the_leaving_atom": 148}]}, {"point": "held point 2", "what": "No clearly lower saddle was found for this part, in which Ge2–Si5 breaks. So B3LYP-D4 held that bond at a series of lengths, and relaxed each structure from its neighbour, starting from an arrangement that the learned potential had searched for. All of that scan lies under a minimum with the bond whole, in another arrangement, so this is that minimum, with the bond held. Any barrier between the two arrangements isn't counted.", "scan's_lengths_ang": [2.79, 2.87, 3.03], "scan's_B3LYP-D4_energies_above_a_minimum_with_the_bond_whole_kJ_per_mol": [-19.8, -23.9, -33.0], "free_energy_at_25_C_kJ_per_mol": {"ωB97M-V": 9.4, "PBE0-D3(BJ)": 15.4, "r²SCAN-D4": 0.2, "LC-ωPBE-D3(BJ)": 37.5, "ωB97M-V in C-PCM": -0.3}, "energy_without_thermal_terms_by_ωB97M-V_kJ_per_mol": -65.4, "centre": "Ge2", "centre's_charge": 0.71, "centre's_neighbours": [{"atoms": "Ge2–Si5", "group": "SiH₃(O), which leaves", "length_ang": 2.77, "bond_order": 0.41, "charge": 0.83}, {"atoms": "Ge2–F1", "group": "F", "length_ang": 1.858, "bond_order": 0.56, "charge": -0.63, "hydrogen_bonds_accepted": 0, "angle_from_the_leaving_atom": 108}, {"atoms": "Ge2–F3", "group": "F", "length_ang": 1.881, "bond_order": 0.53, "charge": -0.61, "hydrogen_bonds_accepted": 1, "angle_from_the_leaving_atom": 102}, {"atoms": "Ge2–Si4", "group": "SiH₃", "length_ang": 2.464, "bond_order": 0.93, "charge": 0.36, "angle_from_the_leaving_atom": 148}]}, {"point": "intermediate 3", "what": "an intermediate with the bond broken and nothing in its place", "molecules": "GeSiH₃F₂⁻ + SiH₄O₂ + 3 H₂O", "free_energy_at_25_C_kJ_per_mol": {"ωB97M-V": -40.8, "PBE0-D3(BJ)": -23.9, "r²SCAN-D4": -30.7, "LC-ωPBE-D3(BJ)": -5.1, "ωB97M-V in C-PCM": -50.9}, "energy_without_thermal_terms_by_ωB97M-V_kJ_per_mol": -118.9, "centre": "Ge2", "centre's_charge": 0.52, "centre's_neighbours": [{"atoms": "Ge2–Si5", "group": "SiH₃(O), which leaves", "length_ang": 5.029, "bond_order": 0, "charge": 1.02}, {"atoms": "Ge2–F1", "group": "F", "length_ang": 1.913, "bond_order": 0.52, "charge": -0.6, "hydrogen_bonds_accepted": 1, "angle_from_the_leaving_atom": 34}, {"atoms": "Ge2–F3", "group": "F", "length_ang": 1.918, "bond_order": 0.52, "charge": -0.61, "hydrogen_bonds_accepted": 1, "angle_from_the_leaving_atom": 74}, {"atoms": "Ge2–Si4", "group": "SiH₃", "length_ang": 2.527, "bond_order": 0.96, "charge": 0.29, "angle_from_the_leaving_atom": 121}]}, {"point": "saddle 2", "what": "Between the two ends of its descents, Ge2–O7 forms and O6–O7 breaks.", "unstable_mode_per_cm": "424i", "that_mode_mostly_changes": ["O6–O7", "Ge2–O7"], "free_energy_at_25_C_kJ_per_mol": {"ωB97M-V": 5.8, "PBE0-D3(BJ)": 10.7, "r²SCAN-D4": -21.1, "LC-ωPBE-D3(BJ)": 54.0, "ωB97M-V in C-PCM": -4.4}, "energy_without_thermal_terms_by_ωB97M-V_kJ_per_mol": -63.0, "centre": "Ge2", "centre's_charge": 0.59, "centre's_neighbours": [{"atoms": "Ge2–Si5", "group": "SiH₃(O), which leaves", "length_ang": 4.718, "bond_order": 0, "charge": 1.03}, {"atoms": "Ge2–F1", "group": "F", "length_ang": 1.899, "bond_order": 0.53, "charge": -0.61, "hydrogen_bonds_accepted": 1, "angle_from_the_leaving_atom": 71}, {"atoms": "Ge2–F3", "group": "F", "length_ang": 1.915, "bond_order": 0.51, "charge": -0.61, "hydrogen_bonds_accepted": 1, "angle_from_the_leaving_atom": 139}, {"atoms": "Ge2–Si4", "group": "SiH₃", "length_ang": 2.512, "bond_order": 0.94, "charge": 0.32, "angle_from_the_leaving_atom": 123}, {"atoms": "Ge2–O7", "group": "OH(O)", "length_ang": 2.62, "bond_order": 0.19, "charge": -0.43, "hydrogen_bonds_accepted": 0, "angle_from_the_leaving_atom": 24}], "other_changing_bonds": [{"atoms": "O6–O7", "length_ang": 1.638, "bond_order": 0.83}]}, {"point": "the products' complex", "molecules": "GeSi₂H₇O₂F₂⁻ + 3 H₂O", "free_energy_at_25_C_kJ_per_mol": {"ωB97M-V": -491.2, "PBE0-D3(BJ)": -463.7, "r²SCAN-D4": -483.8, "LC-ωPBE-D3(BJ)": -479.5, "ωB97M-V in C-PCM": -501.8}, "energy_without_thermal_terms_by_ωB97M-V_kJ_per_mol": -578.2, "centre": "Ge2", "centre's_charge": 1.38, "centre's_neighbours": [{"atoms": "Ge2–Si5", "group": "SiH₃(O), which leaves", "length_ang": 3.12, "bond_order": 0, "charge": 1.02}, {"atoms": "Ge2–F1", "group": "F", "length_ang": 1.932, "bond_order": 0.41, "charge": -0.67, "hydrogen_bonds_accepted": 0}, {"atoms": "Ge2–F3", "group": "F", "length_ang": 1.902, "bond_order": 0.44, "charge": -0.63, "hydrogen_bonds_accepted": 1}, {"atoms": "Ge2–Si4", "group": "SiH₃", "length_ang": 2.387, "bond_order": 0.91, "charge": 0.42}, {"atoms": "Ge2–O6", "group": "O(Si)", "length_ang": 1.82, "bond_order": 0.67, "charge": -0.96, "hydrogen_bonds_accepted": 1}, {"atoms": "Ge2–O10", "group": "OH", "length_ang": 1.821, "bond_order": 0.71, "charge": -0.84, "hydrogen_bonds_accepted": 1}]}], "barrier": {"at_25_C_kJ_per_mol": {"ωB97M-V": 54.2, "PBE0-D3(BJ)": 57.7, "r²SCAN-D4": 56.7, "LC-ωPBE-D3(BJ)": 78.9, "ωB97M-V in C-PCM": 55.9}, "range_over_the_methods_kJ_per_mol": 24.7, "that_range_as_percent_of_ωB97M-V's_barrier": 46, "by_ωB97M-V_it_runs": "from intermediate 5, a side well that is reached more easily than that top, to held point 1", "its_parts_by_ωB97M-V_kJ_per_mol": {"energy_in_a_vacuum": 76.4, "the_continuum": -6.0, "zero_point_energy": -10.8, "thermal_enthalpy": 3.5, "minus_T_times_entropy": -8.8}, "the_same_rise_by_the_structures'_B3LYP-D4_kJ_per_mol": 46.1}, "rates": [{"celsius": 25, "barrier_by_ωB97M-V_kJ_per_mol": 54.2, "log10_of_the_rate_per_second_with_1_mol_per_L_of_etchant": {"ωB97M-V": 3.3, "PBE0-D3(BJ)": 2.7, "r²SCAN-D4": 2.9, "LC-ωPBE-D3(BJ)": -1.0, "ωB97M-V in C-PCM": 3.0}, "log10_of_the_dilute_rate_constant_from_the_separate_reactants_by_ωB97M-V_L_per_mol_s": 8.4}, {"celsius": 80, "barrier_by_ωB97M-V_kJ_per_mol": 53.3, "log10_of_the_rate_per_second_with_1_mol_per_L_of_etchant": {"ωB97M-V": 5.0, "PBE0-D3(BJ)": 4.4, "r²SCAN-D4": 4.6, "LC-ωPBE-D3(BJ)": 1.3, "ωB97M-V in C-PCM": 4.7}}], "another_path": {"mechanism": "oxidation in several steps", "points": ["the reactants' complex", {"point": "held point 3", "what": "No clearly lower saddle was found for this part, in which Si5–O6 forms. So B3LYP-D4 held that bond at a series of lengths, and relaxed each structure from its neighbour, starting from an arrangement that the learned potential had searched for. This is that scan's highest point.", "scan's_lengths_ang": [1.83, 1.97, 2.13, 2.29, 2.46, 2.62], "scan's_B3LYP-D4_energies_above_a_minimum_with_the_bond_whole_kJ_per_mol": [6.0, 5.1, 9.3, 13.2, 14.9, 15.0], "free_energy_at_25_C_kJ_per_mol": {"ωB97M-V": 27.6, "PBE0-D3(BJ)": 37.6, "r²SCAN-D4": 27.8, "LC-ωPBE-D3(BJ)": 36.4, "ωB97M-V in C-PCM": 22.3}, "energy_without_thermal_terms_by_ωB97M-V_kJ_per_mol": -51.5, "centre": "Ge2", "centre's_charge": 0.92, "centre's_neighbours": [{"atoms": "Ge2–Si5", "group": "SiH₃, which leaves", "length_ang": 2.391, "bond_order": 0.93, "charge": 0.48}, {"atoms": "Ge2–F1", "group": "F", "length_ang": 1.813, "bond_order": 0.59, "charge": -0.6, "hydrogen_bonds_accepted": 0, "angle_from_the_leaving_atom": 109}, {"atoms": "Ge2–F3", "group": "F", "length_ang": 1.855, "bond_order": 0.53, "charge": -0.62, "hydrogen_bonds_accepted": 1, "angle_from_the_leaving_atom": 100}, {"atoms": "Ge2–Si4", "group": "SiH₃", "length_ang": 2.406, "bond_order": 0.94, "charge": 0.44, "angle_from_the_leaving_atom": 138}], "other_changing_bonds": [{"atoms": "Si5–O6", "length_ang": 2.621, "bond_order": 0.09}]}, "intermediate 2", "held point 2", "intermediate 3", "saddle 2", "the products' complex"], "barrier_at_25_C_kJ_per_mol": {"ωB97M-V": 57.0, "PBE0-D3(BJ)": 62.7, "r²SCAN-D4": 58.8, "LC-ωPBE-D3(BJ)": 78.9, "ωB97M-V in C-PCM": 58.1}}, "a_third_path": {"mechanism": "oxidation in several steps", "points": ["the reactants' complex", {"point": "held point 4", "what": "No lower saddle was found for this part, in which Ge2–O6 forms. In its place this is the structure relaxed with Ge2–O6 held apart, from which DFT falls to the bonded side when it's let go.", "force_left_on_that_bond_eV_per_ang": 0.13, "free_energy_at_25_C_kJ_per_mol": {"ωB97M-V": 31.8, "PBE0-D3(BJ)": 40.4, "r²SCAN-D4": 31.1, "LC-ωPBE-D3(BJ)": 38.7, "ωB97M-V in C-PCM": 28.4}, "energy_without_thermal_terms_by_ωB97M-V_kJ_per_mol": -43.6, "centre": "Ge2", "centre's_charge": 0.92, "centre's_neighbours": [{"atoms": "Ge2–Si5", "group": "SiH₃, which leaves", "length_ang": 2.399, "bond_order": 0.94, "charge": 0.46}, {"atoms": "Ge2–F1", "group": "F", "length_ang": 1.808, "bond_order": 0.6, "charge": -0.6, "hydrogen_bonds_accepted": 0, "angle_from_the_leaving_atom": 109}, {"atoms": "Ge2–F3", "group": "F", "length_ang": 1.857, "bond_order": 0.52, "charge": -0.62, "hydrogen_bonds_accepted": 1, "angle_from_the_leaving_atom": 98}, {"atoms": "Ge2–Si4", "group": "SiH₃", "length_ang": 2.402, "bond_order": 0.94, "charge": 0.44, "angle_from_the_leaving_atom": 138}, {"atoms": "Ge2–O6", "group": "O(O)", "length_ang": 3.456, "bond_order": 0, "charge": -0.6, "hydrogen_bonds_accepted": 2, "angle_from_the_leaving_atom": 65}]}, {"point": "intermediate 4", "what": "an adduct", "molecules": "GeSi₂H₇O₂F₂⁻ + 3 H₂O", "free_energy_at_25_C_kJ_per_mol": {"ωB97M-V": -22.1, "PBE0-D3(BJ)": -13.8, "r²SCAN-D4": -23.5, "LC-ωPBE-D3(BJ)": -14.9, "ωB97M-V in C-PCM": -27.9}, "energy_without_thermal_terms_by_ωB97M-V_kJ_per_mol": -101.5, "centre": "Ge2", "centre's_charge": 0.88, "centre's_neighbours": [{"atoms": "Ge2–Si5", "group": "SiH₃, which leaves", "length_ang": 2.388, "bond_order": 0.94, "charge": 0.45}, {"atoms": "Ge2–F1", "group": "F", "length_ang": 2.169, "bond_order": 0.26, "charge": -0.66, "hydrogen_bonds_accepted": 2, "angle_from_the_leaving_atom": 81}, {"atoms": "Ge2–F3", "group": "F", "length_ang": 1.901, "bond_order": 0.46, "charge": -0.67, "hydrogen_bonds_accepted": 0, "angle_from_the_leaving_atom": 97}, {"atoms": "Ge2–Si4", "group": "SiH₃", "length_ang": 2.395, "bond_order": 0.94, "charge": 0.44, "angle_from_the_leaving_atom": 136}, {"atoms": "Ge2–O7", "group": "O(O)", "length_ang": 1.869, "bond_order": 0.67, "charge": -0.48, "hydrogen_bonds_accepted": 1, "angle_from_the_leaving_atom": 115}]}, {"point": "saddle 3", "what": "Between the two ends of its descents, Si5–O6 forms and Ge2–O6 breaks.", "unstable_mode_per_cm": "106i", "that_mode_mostly_changes": ["Si5–O6"], "free_energy_at_25_C_kJ_per_mol": {"ωB97M-V": 24.1, "PBE0-D3(BJ)": 27.5, "r²SCAN-D4": 20.2, "LC-ωPBE-D3(BJ)": 34.4, "ωB97M-V in C-PCM": 15.5}, "energy_without_thermal_terms_by_ωB97M-V_kJ_per_mol": -56.2, "centre": "Ge2", "centre's_charge": 0.91, "centre's_neighbours": [{"atoms": "Ge2–Si5", "group": "SiH₃(O), which leaves", "length_ang": 2.381, "bond_order": 0.9, "charge": 0.52}, {"atoms": "Ge2–F1", "group": "F", "length_ang": 1.84, "bond_order": 0.55, "charge": -0.63, "hydrogen_bonds_accepted": 0, "angle_from_the_leaving_atom": 112}, {"atoms": "Ge2–F3", "group": "F", "length_ang": 1.825, "bond_order": 0.57, "charge": -0.58, "hydrogen_bonds_accepted": 1, "angle_from_the_leaving_atom": 110}, {"atoms": "Ge2–Si4", "group": "SiH₃", "length_ang": 2.411, "bond_order": 0.94, "charge": 0.42, "angle_from_the_leaving_atom": 129}, {"atoms": "Ge2–O6", "group": "O(O)(Si)", "length_ang": 2.556, "bond_order": 0.17, "charge": -0.57, "hydrogen_bonds_accepted": 1, "angle_from_the_leaving_atom": 54}], "other_changing_bonds": [{"atoms": "Si5–O6", "length_ang": 2.258, "bond_order": 0.18}], "other_imaginary_modes_counted_as_real_per_cm": ["11i"]}, "intermediate 2", "held point 2", "intermediate 3", "saddle 2", "the products' complex"], "barrier_at_25_C_kJ_per_mol": {"ωB97M-V": 61.2, "PBE0-D3(BJ)": 65.5, "r²SCAN-D4": 62.1, "LC-ωPBE-D3(BJ)": 78.9, "ωB97M-V in C-PCM": 64.3}}, "a_fourth_path": {"mechanism": "oxidation in several steps", "points": ["the reactants' complex", "held point 4", "intermediate 4", {"point": "saddle 4", "what": "Between the two ends of its descents, Si5–O6 forms, Ge2–Si5 breaks and Ge2–O6 breaks.", "unstable_mode_per_cm": "103i", "that_mode_mostly_changes": ["Si5–O6"], "free_energy_at_25_C_kJ_per_mol": {"ωB97M-V": 34.4, "PBE0-D3(BJ)": 35.0, "r²SCAN-D4": 24.8, "LC-ωPBE-D3(BJ)": 48.7, "ωB97M-V in C-PCM": 24.8}, "energy_without_thermal_terms_by_ωB97M-V_kJ_per_mol": -47.4, "centre": "Ge2", "centre's_charge": 0.91, "centre's_neighbours": [{"atoms": "Ge2–Si5", "group": "SiH₃(O), which leaves", "length_ang": 2.417, "bond_order": 0.83, "charge": 0.53}, {"atoms": "Ge2–F1", "group": "F", "length_ang": 1.843, "bond_order": 0.54, "charge": -0.59, "hydrogen_bonds_accepted": 1, "angle_from_the_leaving_atom": 106}, {"atoms": "Ge2–F3", "group": "F", "length_ang": 1.869, "bond_order": 0.5, "charge": -0.65, "hydrogen_bonds_accepted": 0, "angle_from_the_leaving_atom": 106}, {"atoms": "Ge2–Si4", "group": "SiH₃", "length_ang": 2.406, "bond_order": 0.94, "charge": 0.42, "angle_from_the_leaving_atom": 140}, {"atoms": "Ge2–O6", "group": "O(O)(Si)", "length_ang": 2.173, "bond_order": 0.34, "charge": -0.6, "hydrogen_bonds_accepted": 0, "angle_from_the_leaving_atom": 56}], "other_changing_bonds": [{"atoms": "Si5–O6", "length_ang": 2.169, "bond_order": 0.23}]}, "intermediate 3", "saddle 2", "the products' complex"], "barrier_at_25_C_kJ_per_mol": {"ωB97M-V": 63.7, "PBE0-D3(BJ)": 65.5, "r²SCAN-D4": 62.1, "LC-ωPBE-D3(BJ)": 78.9, "ωB97M-V in C-PCM": 64.3}}, "other_minima": [{"point": "intermediate 5", "what": "an adduct", "molecules": "GeSi₂H₇OF₂⁻ + H₂O₂ + 2 H₂O", "free_energy_at_25_C_kJ_per_mol": {"ωB97M-V": -29.4, "PBE0-D3(BJ)": -25.1, "r²SCAN-D4": -31.0, "LC-ωPBE-D3(BJ)": -24.9, "ωB97M-V in C-PCM": -35.8}, "energy_without_thermal_terms_by_ωB97M-V_kJ_per_mol": -111.2, "centre": "Ge2", "centre's_charge": 0.93, "centre's_neighbours": [{"atoms": "Ge2–Si5", "group": "SiH₃, which leaves", "length_ang": 2.395, "bond_order": 0.94, "charge": 0.41}, {"atoms": "Ge2–F1", "group": "F", "length_ang": 2.226, "bond_order": 0.22, "charge": -0.65, "hydrogen_bonds_accepted": 2, "angle_from_the_leaving_atom": 83}, {"atoms": "Ge2–F3", "group": "F", "length_ang": 1.884, "bond_order": 0.47, "charge": -0.67, "hydrogen_bonds_accepted": 0, "angle_from_the_leaving_atom": 98}, {"atoms": "Ge2–Si4", "group": "SiH₃", "length_ang": 2.394, "bond_order": 0.93, "charge": 0.41, "angle_from_the_leaving_atom": 127}, {"atoms": "Ge2–O10", "group": "OH", "length_ang": 1.817, "bond_order": 0.75, "charge": -0.9, "hydrogen_bonds_accepted": 0, "angle_from_the_leaving_atom": 115}]}, {"point": "intermediate 6", "what": "an intermediate with the bond broken and nothing in its place", "molecules": "GeSiH₃F₂⁻ + SiH₆O₃ + 2 H₂O", "free_energy_at_25_C_kJ_per_mol": {"ωB97M-V": -32.4, "PBE0-D3(BJ)": -12.4, "r²SCAN-D4": -17.1, "LC-ωPBE-D3(BJ)": 1.4, "ωB97M-V in C-PCM": -42.3}, "energy_without_thermal_terms_by_ωB97M-V_kJ_per_mol": -110.8, "centre": "Ge2", "centre's_charge": 0.52, "centre's_neighbours": [{"atoms": "Ge2–Si5", "group": "SiH₃(O)(O), which leaves", "length_ang": 4.473, "bond_order": 0, "charge": 0.99}, {"atoms": "Ge2–F1", "group": "F", "length_ang": 1.919, "bond_order": 0.52, "charge": -0.61, "hydrogen_bonds_accepted": 1, "angle_from_the_leaving_atom": 69}, {"atoms": "Ge2–F3", "group": "F", "length_ang": 1.928, "bond_order": 0.51, "charge": -0.61, "hydrogen_bonds_accepted": 1, "angle_from_the_leaving_atom": 60}, {"atoms": "Ge2–Si4", "group": "SiH₃", "length_ang": 2.521, "bond_order": 0.96, "charge": 0.3, "angle_from_the_leaving_atom": 143}]}], "ways_into_side_wells": [{"from": "the reactants' complex", "to": "intermediate 5", "point": "saddle 5", "what": "Between the two ends of its descents, Ge2–O10 forms and H22 moves from O10 to O6.", "unstable_mode_per_cm": "294i", "that_mode_mostly_changes": ["O6–H22", "O10–H22"], "free_energy_at_25_C_kJ_per_mol": {"ωB97M-V": 15.9, "PBE0-D3(BJ)": 20.8, "r²SCAN-D4": 12.1, "LC-ωPBE-D3(BJ)": 19.1, "ωB97M-V in C-PCM": 8.0}, "energy_without_thermal_terms_by_ωB97M-V_kJ_per_mol": -50.1, "note": "By ωB97M-V, with the thermal terms, it lies under a neighbouring minimum, and so is no barrier from that side.", "centre": "Ge2", "centre's_charge": 0.95, "centre's_neighbours": [{"atoms": "Ge2–Si5", "group": "SiH₃, which leaves", "length_ang": 2.387, "bond_order": 0.94, "charge": 0.42}, {"atoms": "Ge2–F1", "group": "F", "length_ang": 1.896, "bond_order": 0.47, "charge": -0.67, "hydrogen_bonds_accepted": 0, "angle_from_the_leaving_atom": 97}, {"atoms": "Ge2–F3", "group": "F", "length_ang": 1.822, "bond_order": 0.57, "charge": -0.61, "hydrogen_bonds_accepted": 0, "angle_from_the_leaving_atom": 110}, {"atoms": "Ge2–Si4", "group": "SiH₃", "length_ang": 2.388, "bond_order": 0.94, "charge": 0.43, "angle_from_the_leaving_atom": 137}, {"atoms": "Ge2–O10", "group": "OH₂", "length_ang": 2.22, "bond_order": 0.29, "charge": -0.81, "hydrogen_bonds_accepted": 0, "angle_from_the_leaving_atom": 88}], "other_changing_bonds": [{"atoms": "O6–H22", "length_ang": 1.282, "bond_order": 0.36}, {"atoms": "O10–H22", "length_ang": 1.146, "bond_order": 0.5}]}, {"from": "intermediate 3", "to": "intermediate 6", "point": "held point 5", "what": "No lower saddle was found for this part, in which Si5–O10 forms. In its place this is the structure relaxed with Si5–O10 held apart, from which DFT falls to the bonded side when it's let go.", "force_left_on_that_bond_eV_per_ang": 0.08, "free_energy_at_25_C_kJ_per_mol": {"ωB97M-V": -26.3, "PBE0-D3(BJ)": -5.1, "r²SCAN-D4": -10.1, "LC-ωPBE-D3(BJ)": 7.3, "ωB97M-V in C-PCM": -33.1}, "energy_without_thermal_terms_by_ωB97M-V_kJ_per_mol": -93.6, "centre": "Ge2", "centre's_charge": 0.52, "centre's_neighbours": [{"atoms": "Ge2–Si5", "group": "SiH₃(O), which leaves", "length_ang": 5.191, "bond_order": 0, "charge": 1.01}, {"atoms": "Ge2–F1", "group": "F", "length_ang": 1.92, "bond_order": 0.52, "charge": -0.61, "hydrogen_bonds_accepted": 1, "angle_from_the_leaving_atom": 56}, {"atoms": "Ge2–F3", "group": "F", "length_ang": 1.917, "bond_order": 0.52, "charge": -0.61, "hydrogen_bonds_accepted": 1, "angle_from_the_leaving_atom": 42}, {"atoms": "Ge2–Si4", "group": "SiH₃", "length_ang": 2.526, "bond_order": 0.96, "charge": 0.28, "angle_from_the_leaving_atom": 111}], "other_changing_bonds": [{"atoms": "Si5–O10", "length_ang": 3.367, "bond_order": 0.03}]}], "net_reaction": {"about": "That bond's reaction with the neutral reagent, between separate molecules in the continuum with no explicit water, each at 1 mol/L but for water, which is pure. The path's own products may differ from these, as by taking up water. Against eight measured equilibria, ωB97M-V's net reactions are 28 kJ/mol (109%) too favourable for the four in which HF replaces a borate's OH, and 6 (47%) off on average for the rest.", "smiles": "OO + [F][Ge]([F])([SiH3])[SiH3] >> O + [F][Ge]([F])([SiH3])[O][SiH3]", "free_energy_at_25_C_kJ_per_mol": {"ωB97M-V": -449.4, "PBE0-D3(BJ)": -427.8, "r²SCAN-D4": -440.8, "LC-ωPBE-D3(BJ)": -443.6, "CCSD(T)": -458.8, "ωB97M-V in C-PCM": -450.9}, "energy_without_thermal_terms_by_ωB97M-V_kJ_per_mol": -465.0}, "other_saddles_or_held_points": {"about": "These are the structures' own B3LYP-D4 energies, with no thermal terms, above the reactants' complex. None is on the paths above.", "list": [{"between": ["the products' complex", "intermediate 3"], "is_a_saddle": true, "energy_kJ_per_mol": -28.6, "changing_bonds_ang": ["Ge–O 2.41", "O–O 1.61"]}, {"between": ["the products' complex", "an intermediate with the bond broken and nothing in its place"], "is_a_saddle": true, "energy_kJ_per_mol": -17.2, "changing_bonds_ang": ["Ge–O 2.62", "O–O 1.63"]}, {"between": ["an intermediate with the bond broken and nothing in its place", "an intermediate with the bond broken and nothing in its place"], "is_a_saddle": true, "energy_kJ_per_mol": -15.4, "changing_bonds_ang": ["Si–O 1.88", "O–H 1.56", "O–H 1.25", "O–H 1.03", "O–H 1.18"]}, {"between": ["intermediate 6", "an intermediate with the bond broken and nothing in its place"], "is_a_saddle": true, "energy_kJ_per_mol": -11.2, "changing_bonds_ang": ["O–H 1.21", "O–H 1.21"]}, {"between": ["intermediate 5", "an adduct"], "is_a_saddle": true, "energy_kJ_per_mol": 4.3, "changing_bonds_ang": ["Ge–O 2.14", "O–H 1.27", "O–H 1.16"]}, {"between": ["intermediate 4", "an adduct"], "is_a_saddle": true, "energy_kJ_per_mol": 13.3, "changing_bonds_ang": ["Ge–O 3.35", "Ge–O 3.17"]}, {"between": ["intermediate 5", "intermediate 2"], "is_a_saddle": true, "energy_kJ_per_mol": 14.5, "changing_bonds_ang": ["Ge–O 2.68", "Si–O 2.62", "O–H 1.50", "O–H 1.03"]}, {"between": ["the products' complex", "an adduct"], "is_a_saddle": true, "energy_kJ_per_mol": 44.3, "changing_bonds_ang": ["Ge–Si 2.54", "Si–O 2.39", "O–O 1.68"]}]}, "starts_in_the_search": 30247, "doubts": ["Some of these results are doubtful; see the notes after them."], "series": ["Ge–SiH₃, with F or SiH₃ on the centre, in which what changes is the number of SiH₃ groups on the centre", "Ge(SiH₃)–SiH₃, with H or F on the centre, in which what changes is the number of F groups on the centre", "Ge(SiH₃)–SiH₃, with OH or F on the centre, in which what changes is the number of F groups on the centre", "MF₂ with two M′H₃ groups, one of which leaves, in which what changes is the elements M and M′", "Ge(SiH₃)F₂–SiH₃ with each etchant"], "structures_ang": {"the separate cluster": ["F -0.388 0.747 -2.082", "Ge -0.264 -0.148 -0.521", "F -1.171 -1.633 -0.996", "Si -1.707 1.020 1.019", "Si 2.043 -0.828 -0.354", "H -3.036 1.134 0.375", "H -1.114 2.354 1.272", "H -1.778 0.223 2.265", "H 2.376 -1.550 -1.605", "H 2.866 0.393 -0.201", "H 2.173 -1.712 0.828"], "the reactants' complex": ["F -0.297 -0.842 -3.305", "Ge -0.819 -0.681 -1.551", "F -2.499 -1.315 -1.891", "Si -1.060 1.675 -1.243", "Si 0.319 -2.464 -0.441", "O 0.028 0.265 2.490", "O -0.475 1.512 3.072", "O 2.167 0.965 1.248", "O 1.822 0.189 -1.312", "O -1.827 -0.473 0.888", "H -2.505 2.012 -1.238", "H -0.444 2.083 0.038", "H -0.396 2.380 -2.368", "H -0.691 -3.460 -0.004", "H 1.266 -3.106 -1.386", "H 1.050 -1.940 0.733", "H -0.620 2.077 2.294", "H 2.905 0.510 1.678", "H 1.327 0.670 1.761", "H 2.098 0.921 -1.883", "H 1.992 0.500 -0.382", "H -1.094 -0.208 1.560", "H -2.244 -1.270 1.245"], "held point 1": ["F 0.285 2.105 3.272", "Ge 0.469 1.007 1.802", "F 2.113 0.422 2.287", "Si 0.767 2.722 0.148", "Si -1.088 -0.745 2.344", "O 0.013 -0.856 -1.077", "O 1.071 -0.573 -0.114", "O 1.121 -0.291 -3.394", "O -0.867 -3.304 -0.596", "O -1.859 1.004 -0.877", "H 1.998 3.443 0.563", "H 0.940 2.177 -1.214", "H -0.388 3.647 0.219", "H -2.158 -0.831 1.329", "H -1.672 -0.434 3.672", "H -0.320 -2.010 2.408", "H 1.340 -1.455 0.197", "H 0.704 -0.532 -2.508", "H 1.479 -1.123 -3.735", "H -0.518 -3.849 -1.316", "H -0.532 -2.378 -0.789", "H -1.141 0.305 -0.952", "H -1.755 1.550 -1.669"], "intermediate 1": ["F -1.956 0.694 -2.062", "Ge -1.199 1.355 -0.548", "F -1.904 3.063 -0.915", "Si 1.112 1.948 -0.782", "Si -2.540 1.001 1.407", "O 0.465 -0.523 0.742", "O -0.526 -0.756 -0.305", "O -0.284 -2.207 2.618", "O 2.641 -1.755 -0.067", "O 0.976 -1.881 -2.232", "H 1.683 2.321 0.534", "H 1.901 0.874 -1.424", "H 1.166 3.153 -1.655", "H -1.909 1.729 2.537", "H -3.888 1.576 1.161", "H -2.666 -0.436 1.745", "H -0.012 -1.134 -1.077", "H -0.015 -1.549 1.902", "H -1.207 -1.990 2.813", "H 1.844 -1.244 0.287", "H 3.347 -1.097 -0.155", "H 1.744 -1.904 -1.608", "H 1.226 -1.239 -2.915"], "saddle 1": ["F -1.999 1.579 -1.990", "Ge -0.568 1.795 -0.895", "F -0.672 3.635 -0.901", "Si 1.384 1.583 -2.290", "Si -1.251 1.254 1.357", "O -0.223 -0.799 0.583", "O -0.636 -0.786 -0.814", "O 2.258 0.290 0.686", "O 1.318 -3.064 0.787", "O -1.994 -2.543 1.626", "H 2.469 2.422 -1.731", "H 1.816 0.172 -2.411", "H 1.000 2.102 -3.629", "H -0.205 1.014 2.374", "H -1.816 2.595 1.748", "H -2.428 0.359 1.397", "H 0.097 -1.232 -1.275", "H 2.823 -0.247 0.112", "H 1.367 -0.149 0.646", "H 0.745 -2.258 0.738", "H 0.694 -3.800 0.870", "H -1.361 -1.871 1.252", "H -2.818 -2.052 1.762"], "intermediate 2": ["F -1.655 0.605 3.205", "Ge -0.623 0.243 1.703", "F -2.016 -0.641 0.797", "Si 0.454 -1.809 2.539", "Si -0.379 2.578 0.231", "O 0.132 1.206 -0.705", "O 0.243 1.419 -2.187", "O 0.513 -2.481 -1.851", "O 2.218 -0.648 -0.507", "O -1.760 -0.768 -1.963", "H -0.393 -2.481 3.566", "H 0.687 -2.773 1.431", "H 1.772 -1.505 3.165", "H -0.237 3.550 -0.920", "H 0.526 3.149 1.259", "H -1.811 2.723 0.601", "H 0.140 2.390 -2.276", "H -0.300 -1.935 -1.920", "H 1.152 -1.894 -1.392", "H 1.557 0.077 -0.518", "H 2.936 -0.337 -1.079", "H -1.904 -0.700 -0.996", "H -1.251 0.033 -2.183"], "held point 2": ["F -1.655 0.605 3.205", "Ge -0.623 0.243 1.703", "F -2.016 -0.641 0.797", "Si 0.454 -1.809 2.539", "Si -0.379 2.578 0.231", "O 0.132 1.206 -0.705", "O 0.243 1.419 -2.187", "O 0.513 -2.481 -1.851", "O 2.218 -0.648 -0.507", "O -1.760 -0.768 -1.963", "H -0.393 -2.481 3.566", "H 0.687 -2.773 1.431", "H 1.772 -1.505 3.165", "H -0.237 3.550 -0.920", "H 0.526 3.149 1.259", "H -1.811 2.723 0.601", "H 0.140 2.390 -2.276", "H -0.300 -1.935 -1.920", "H 1.152 -1.894 -1.392", "H 1.557 0.077 -0.518", "H 2.936 -0.337 -1.079", "H -1.904 -0.700 -0.996", "H -1.251 0.033 -2.183"], "intermediate 3": ["F -0.335 -1.596 -0.445", "Ge -0.525 -2.624 1.157", "F 0.522 -1.376 2.168", "Si -2.688 -1.465 1.760", "Si 2.708 -0.592 -2.116", "O 2.077 0.745 -1.292", "O 1.284 1.513 -2.241", "O -1.081 0.801 -1.374", "O 1.260 1.094 1.388", "O -1.113 2.352 0.913", "H -3.275 -1.980 3.038", "H -2.578 0.016 1.939", "H -3.755 -1.673 0.729", "H 3.637 -0.126 -3.170", "H 3.422 -1.321 -1.046", "H 1.619 -1.393 -2.711", "H 0.999 0.191 1.679", "H 1.564 0.976 0.465", "H -0.865 -0.090 -1.013", "H -1.765 1.974 1.523", "H -0.253 1.929 1.171", "H 0.342 1.273 -1.944", "H -1.201 1.371 -0.576"], "saddle 2": ["F 0.289 -0.518 1.765", "Ge -1.326 -0.051 0.882", "F -1.838 -1.887 0.701", "Si -2.566 0.243 3.046", "Si 2.080 2.877 -0.561", "O 0.929 2.459 -1.692", "O -0.073 1.517 -0.803", "O -1.184 -2.727 -1.772", "O 0.608 -0.724 -2.179", "O 2.234 -1.406 0.026", "H -4.042 0.318 2.831", "H -2.174 1.504 3.743", "H -2.318 -0.880 3.999", "H 2.829 1.694 -0.077", "H 2.998 3.798 -1.281", "H 1.472 3.579 0.596", "H -0.045 -1.469 -2.122", "H 0.830 -0.625 -3.117", "H -0.744 -3.588 -1.711", "H 0.105 0.674 -1.309", "H 1.790 -1.183 -0.818", "H 1.597 -1.099 0.703", "H -1.449 -2.508 -0.849"], "the products' complex": ["F -2.170 -1.401 -0.272", "Ge -0.869 -0.315 0.655", "F 0.519 0.682 1.490", "Si -2.524 0.220 2.289", "Si -1.546 0.577 -2.256", "O -0.663 0.673 -0.859", "O 3.116 0.789 0.718", "O 1.715 2.128 -1.353", "O 2.739 -1.700 -0.477", "O 0.248 -1.753 0.673", "H -3.655 0.871 1.583", "H -1.989 1.127 3.332", "H -2.985 -1.047 2.908", "H -1.329 -0.699 -2.979", "H -1.054 1.685 -3.114", "H -2.995 0.776 -2.018", "H 2.219 0.784 1.118", "H 0.881 1.653 -1.153", "H 2.343 1.751 -0.701", "H 3.159 -0.095 0.288", "H 3.229 -2.444 -0.096", "H -0.225 -2.512 0.293", "H 1.839 -1.751 -0.068"], "held point 3": ["F 0.731 0.439 3.106", "Ge -0.080 0.183 1.505", "F -1.777 0.605 2.125", "Si -0.290 -2.199 1.238", "Si 0.330 2.095 0.130", "O -0.629 0.233 -1.445", "O -0.933 0.973 -2.668", "O -3.086 -0.119 -0.465", "O 1.746 -0.735 -1.857", "O 2.353 -0.569 0.776", "H -1.700 -2.585 1.485", "H 0.114 -2.597 -0.128", "H 0.589 -2.844 2.243", "H 1.409 1.944 -0.865", "H 0.822 3.109 1.119", "H -0.922 2.665 -0.422", "H -1.255 1.829 -2.332", "H -2.167 -0.012 -0.852", "H -2.975 0.152 0.461", "H 0.798 -0.384 -1.736", "H 1.644 -1.658 -2.133", "H 3.021 0.117 0.925", "H 2.258 -0.641 -0.211"], "held point 4": ["F -2.220 1.776 1.764", "Ge -1.325 0.517 0.826", "F -2.625 -0.793 1.036", "Si -1.625 1.053 -1.497", "Si 0.353 -0.446 2.244", "O 1.086 -1.332 -0.821", "O 2.081 -2.253 -0.265", "O 2.239 0.958 -0.776", "O -1.164 -2.703 -0.799", "O 0.458 2.362 0.645", "H -1.854 2.516 -1.590", "H -0.420 0.673 -2.264", "H -2.811 0.321 -2.002", "H 1.717 -0.007 1.894", "H 0.220 -1.919 2.194", "H 0.022 0.023 3.617", "H 2.445 -2.680 -1.058", "H 1.779 0.035 -0.813", "H 2.332 1.235 -1.699", "H -1.741 -2.297 -0.132", "H -0.311 -2.161 -0.779", "H 0.198 3.180 0.196", "H 1.166 1.945 0.076"], "intermediate 4": ["F 1.131 0.497 0.422", "Ge 0.361 -1.305 -0.508", "F -0.289 -2.867 -1.374", "Si 0.254 -2.195 1.713", "Si 2.103 -0.815 -2.067", "O -1.211 0.355 -2.045", "O -1.238 -0.382 -0.796", "O 0.071 2.467 -0.966", "O -2.582 1.056 1.120", "O -0.183 1.502 2.543", "H -0.978 -1.683 2.364", "H 0.197 -3.677 1.658", "H 1.442 -1.771 2.490", "H 3.396 -1.079 -1.386", "H 2.002 -1.685 -3.266", "H 2.043 0.607 -2.476", "H -0.819 1.225 -1.753", "H 0.532 1.809 -0.385", "H -0.511 2.962 -0.369", "H -2.112 0.562 0.406", "H -2.910 1.860 0.690", "H -1.083 1.420 2.160", "H 0.384 1.138 1.827"], "saddle 3": ["F -3.461 0.112 -1.577", "Ge -1.686 0.131 -1.096", "F -1.899 1.522 0.066", "Si -1.518 -1.818 0.314", "Si -0.279 0.801 -2.897", "O 0.833 0.538 -0.948", "O 1.345 1.795 -0.427", "O 2.193 -1.227 0.403", "O 0.098 1.787 2.026", "O 1.327 -0.524 2.883", "H -1.172 -1.395 1.691", "H -0.468 -2.713 -0.227", "H -2.823 -2.524 0.317", "H -1.225 0.905 -4.073", "H 0.629 -0.286 -3.338", "H 0.272 2.173 -2.809", "H 1.694 -0.557 -0.170", "H 1.671 -0.831 2.002", "H 3.132 -1.029 0.274", "H -0.742 1.579 1.579", "H 0.442 0.929 2.377", "H 0.697 -1.208 3.155", "H 0.940 1.840 0.475"], "saddle 4": ["F 0.338 -1.446 -1.694", "Ge -1.139 -0.363 -1.486", "F -1.572 -0.536 -3.296", "Si -0.227 1.863 -1.519", "Si -2.759 -1.681 -0.269", "O -1.140 -0.591 0.676", "O -0.276 -0.774 1.857", "O 1.923 -1.692 0.547", "O 3.092 0.815 0.851", "O 0.881 1.658 2.263", "H -0.800 2.647 -0.396", "H -0.530 2.544 -2.803", "H 1.245 1.768 -1.348", "H -2.185 -2.951 0.247", "H -3.710 -2.168 -1.341", "H -3.691 -1.021 0.678", "H 0.526 -1.208 1.456", "H 2.410 -0.835 0.603", "H 1.468 -1.661 -0.318", "H 3.104 1.260 -0.010", "H 2.322 1.215 1.328", "H 0.372 0.815 2.142", "H 0.347 2.342 1.834"], "intermediate 5": ["F -0.329 0.302 0.787", "Ge -0.471 1.286 -1.205", "F -0.575 2.096 -2.903", "Si 0.239 3.184 0.069", "Si -2.651 0.295 -1.197", "O 2.113 -0.091 1.539", "O 2.571 -0.716 0.321", "O 1.682 -3.197 0.710", "O -0.801 -2.252 1.254", "O 0.864 0.183 -1.757", "H -0.761 3.469 1.130", "H 1.550 2.892 0.702", "H 0.378 4.390 -0.789", "H -3.427 0.828 -0.048", "H -3.390 0.593 -2.451", "H -2.528 -1.179 -1.051", "H 2.321 -1.677 0.461", "H 1.421 -0.133 -1.013", "H 0.748 -2.938 0.933", "H -1.468 -2.555 0.619", "H 1.159 0.117 1.317", "H -0.677 -1.287 1.058", "H 2.031 -3.611 1.514"], "intermediate 6": ["F -0.610 -0.219 1.872", "Ge -1.868 1.114 1.299", "F -0.651 1.767 -0.046", "Si -0.959 2.772 2.966", "Si -0.670 -1.558 -2.083", "O -1.685 -3.001 -2.270", "O -2.139 -3.097 -3.651", "O 2.024 0.147 2.044", "O 2.830 -0.445 -0.490", "O 0.516 0.108 -1.719", "H 0.536 2.839 2.963", "H -1.434 4.171 2.720", "H -1.353 2.463 4.377", "H 0.378 -1.893 -3.073", "H -1.676 -0.544 -2.474", "H -0.464 -1.907 -0.658", "H 2.587 -0.248 0.453", "H 3.034 -1.393 -0.506", "H 1.045 0.031 2.004", "H -3.074 -2.834 -3.581", "H 1.396 -0.113 -1.298", "H 0.085 0.753 -1.102", "H 2.150 1.085 2.252"], "saddle 5": ["F 1.734 -1.079 2.651", "Ge 0.540 0.061 1.720", "F 0.287 1.013 3.253", "Si -1.204 -1.538 1.404", "Si 2.172 1.138 0.351", "O -1.422 1.344 -1.461", "O -2.842 1.025 -1.513", "O -0.215 -0.679 -2.637", "O 1.290 -1.835 -0.668", "O -0.952 1.494 0.915", "H -1.751 -1.423 0.031", "H -0.717 -2.919 1.639", "H -2.287 -1.236 2.377", "H 2.430 2.486 0.927", "H 1.656 1.303 -1.027", "H 3.446 0.377 0.327", "H -2.867 0.081 -1.274", "H 0.309 -0.315 -3.366", "H -0.659 0.117 -2.208", "H 0.793 -1.420 -1.418", "H 2.211 -1.862 -0.964", "H -1.167 1.446 -0.209", "H -0.784 2.419 1.149"], "held point 5": ["F -1.108 -0.427 2.086", "Ge -2.198 1.124 1.783", "F -1.789 1.145 -0.089", "Si -0.301 2.703 2.324", "Si -0.820 -2.252 -1.912", "O -1.637 -3.629 -2.488", "O -1.173 -4.769 -1.712", "O 1.364 -0.895 1.182", "O 2.152 2.951 -0.999", "O 0.684 0.631 -1.038", "H 1.048 2.274 1.840", "H -0.526 4.066 1.746", "H -0.151 2.924 3.798", "H 0.630 -2.420 -2.145", "H -1.418 -1.191 -2.747", "H -1.113 -2.081 -0.475", "H 2.149 3.224 -0.069", "H 1.617 2.118 -1.007", "H 0.477 -0.736 1.583", "H -0.678 -5.279 -2.380", "H 1.033 0.086 -0.295", "H -0.227 0.855 -0.744", "H 1.985 -0.425 1.757"]}, "notes_on_the_results": {"doubts": ["The highest point of the climb is held point 1, and no saddle, so the barrier is only a rough one."]}, "run_times": ["search by a learned potential (OrbMol-v2) plus a model of solvation, 9 runs (11 to 23 atoms): 32 to 1,342 s each on 16 vCPUs (AMD EPYC, Intel Xeon).", "convergence of saddles, with the descents to their ends, by B3LYP-D4 in C-PCM water, in PySCF, 32 runs (23 atoms): 225 to 2,005 s each on 8 vCPUs (AMD EPYC, Intel Xeon).", "relaxation of the lowest candidates by B3LYP-D4 in C-PCM water, in PySCF, 14 runs (23 atoms): 73 to 2,453 s each on 8 vCPUs (AMD EPYC, Intel Xeon).", "search by a learned potential (OrbMol-v2) plus a model of solvation, 2 runs (23 atoms): 335 to 448 s each on 32 vCPUs (AMD EPYC).", "vibrations by B3LYP-D4 in C-PCM water, in PySCF, 21 runs (12 to 23 atoms): 148 to 1,515 s each on 16 vCPUs (AMD EPYC, Intel Xeon).", "def2-TZVPD single points in PySCF, in four functionals in SMD water, and in ωB97M-V also in C-PCM and a vacuum, 34 runs (3 to 23 atoms): 18 to 1,116 s each on 4 vCPUs (AMD EPYC, Intel Xeon).", "relaxed scan of a bond by B3LYP-D4 in C-PCM water, in PySCF, 2 runs (23 atoms): 157 to 312 s each on 8 vCPUs (AMD EPYC, Intel Xeon).", "relaxation of the lowest candidates by B3LYP-D4 in C-PCM water, in PySCF, 6 runs (3 to 12 atoms): 17 to 378 s each on 4 vCPUs (AMD EPYC, Intel Xeon).", "vibrations by B3LYP-D4 in C-PCM water, in PySCF, 5 runs (3 to 12 atoms): 7 to 208 s each on 4 vCPUs (AMD EPYC).", "search by a learned potential (OrbMol-v2) plus a model of solvation, with no result as it stopped with an error: 42 s on 16 vCPUs (Intel Xeon).", "search by a learned potential (OrbMol-v2) plus a model of solvation, 2 runs (3 to 4 atoms): 10 to 60 s each on 4 vCPUs (AMD EPYC)."]}